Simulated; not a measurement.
{"formula": "Zr4Ni3Ir", "space_group": "Pmm2", "property": "electric field gradients and quadrupole couplings", "method": {"name": "r²SCAN", "program": "our DFT code", "known_error": "These runs use's own PAW data, which differ from the ground state's."}, "notes": ["The gradients are for atoms at rest. Vzz is the tensor's principal value of largest size. A coupling is the size of eQVzz/h, for the isotope's tabulated quadrupole moment Q (Stone, IAEA, INDC(NDS)-0833, 2021). A site's number counts its element's sites in the structure's order.", "Spin–orbit coupling is left out, which can move the gradients at and beside Ir. In our tests it moved some heavy elements' by next to nothing, and Bi's in Bi₂Se₃ by over half."], "caution": "Some of these results are doubtful; see the notes after them.", "structure": {"cell": {"a": 3.309, "b": 4.125, "c": 10.019}, "sites": [["Zr", "1a", 0, 0, 0], ["Zr", "1b", 0, 0.5, 0.2855], ["Zr", "1c", 0.5, 0, 0.5041], ["Zr", "1d", 0.5, 0.5, 0.7781], ["Ni", "1a", 0, 0, 0.7214], ["Ni", "1b", 0, 0.5, 0.5603], ["Ni", "1c", 0.5, 0, 0.2368], ["Ir", "1d", 0.5, 0.5, 0.0557]], "relaxed_in": "r²SCAN", "starting_structure": "a calculated one from the Alexandria database"}, "values": {"sites": {"Zr1": {"Vzz_1e21_V_per_m2": 3.4, "asymmetry": 0.25, "isotope": "91Zr", "quadrupole_coupling_size_MHz": 14.5, "highest_NQR_line_MHz": 4.29}, "Zr2": {"Vzz_1e21_V_per_m2": -3.08, "asymmetry": 0.11, "isotope": "91Zr", "quadrupole_coupling_size_MHz": 13.1, "highest_NQR_line_MHz": 3.92}, "Zr3": {"Vzz_1e21_V_per_m2": 2.34, "asymmetry": 0.84, "isotope": "91Zr", "quadrupole_coupling_size_MHz": 9.97, "highest_NQR_line_MHz": 2.7}, "Zr4": {"Vzz_1e21_V_per_m2": -3.78, "asymmetry": 0.81, "isotope": "91Zr", "quadrupole_coupling_size_MHz": 16.1, "highest_NQR_line_MHz": 4.39}, "Ni1": {"Vzz_1e21_V_per_m2": 4.72, "asymmetry": 0.37, "isotope": "61Ni", "quadrupole_coupling_size_MHz": 18.5, "highest_NQR_line_MHz": 9.46}, "Ni2": {"Vzz_1e21_V_per_m2": 4.41, "asymmetry": 0.22, "isotope": "61Ni", "quadrupole_coupling_size_MHz": 17.3, "highest_NQR_line_MHz": 8.71}, "Ni3": {"Vzz_1e21_V_per_m2": 3.9, "asymmetry": 0.52, "isotope": "61Ni", "quadrupole_coupling_size_MHz": 15.3, "highest_NQR_line_MHz": 7.98}, "Ir": {"Vzz_1e21_V_per_m2": 25.9, "asymmetry": 0.63, "Vzz_axis": "along a", "isotope": "191Ir", "quadrupole_coupling_size_MHz": 510, "highest_NQR_line_MHz": 272}}}, "ground_state": {"method": "r²SCAN", "program": "our DFT code", "energy_above_hull_meV_per_atom": 9, "magnetic_order": "none"}, "notes_on_the_results": {"notes": ["By Löwdin's projections in our DFT code, Ir's d orbitals hold 8.04 electrons, and dxy + dx²−y² − (dxz + dyz)/2 − dz² is −0.03, with z along the axis of Vzz. These counts move charge from anions to cations, so they compare only between sites with like neighbours, and to about 0.03 electron. A positive imbalance makes Vzz more positive, but uneven p orbitals, which aren't counted, often outweigh it.", "The gradient at Ir is less sure than the known error says.", "The gradient at Ni1, Ni2 and Ni3 is less sure than the known error says. In our repeats of gradients over 0.3 × 10²¹ V/m² that passed our other checks, our DFT code's and VASP's sizes differed by over a quarter at 17 of 48 sites of Ni, against 4% of the sites of most other elements.", "At Zr1, Zr2, Zr3, Zr4, Ni1, Ni2 and Ni3, a coarser mesh of k-points may change the gradient by up to a quarter, or by 0.04 × 10²¹ V/m² where it is small.", "Where the asymmetry is near 1, Vzz's sign and axis say little."]}, "run_times": {"this_property": ["Our DFT code, r²SCAN single point with electric field gradients (8 atoms, 2,808 k-points): 88 s on 4 vCPUs (Intel Xeon).", "Our DFT code, r²SCAN single point with electric field gradients on a coarser k-mesh as a check (8 atoms, 1,400 k-points): 70 s on 4 vCPUs (Intel Xeon).", "Our DFT code, r²SCAN single point (8 atoms, 672 k-points): 70 s on 4 vCPUs (AMD EPYC).", "Together these used 15 vCPU-minutes."]}}